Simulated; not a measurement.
{"formula": "ScMoAl2", "space_group": "Immm", "property": "electric field gradients and quadrupole couplings", "method": {"name": "r²SCAN", "program": "dft", "known_error": "In our tests on 74 crystals, 83 quadrupole couplings of various elements lay typically 10% from the measured ones, and within 25% four times in five, though small ones can be far off."}, "notes": ["The gradients are for atoms at rest. Vzz is the tensor's principal value of largest size. A coupling is the size of eQVzz/h, for the isotope's tabulated quadrupole moment Q (Stone, IAEA, INDC(NDS)-0833, 2021)."], "caution": "Some of these results are doubtful; see the notes after them.", "values": {"sites": {"Sc": {"Vzz_1e21_V_per_m2": 5.55, "asymmetry": 0.02, "isotope": "45Sc", "quadrupole_coupling_size_MHz": 29.5, "highest_NQR_line_MHz": 6.32}, "Mo": {"Vzz_1e21_V_per_m2": 2.66, "asymmetry": 0.06, "isotope": "95Mo", "quadrupole_coupling_size_MHz": 1.41, "highest_NQR_line_MHz": 0.424}, "Al": {"Vzz_1e21_V_per_m2": -2.6, "asymmetry": 0.18, "Vzz_axis": "along c", "isotope": "27Al", "quadrupole_coupling_size_MHz": 9.21, "highest_NQR_line_MHz": 2.75}}}, "structure": {"cell": {"a": 3.834, "b": 4.245, "c": 8.182}, "sites": [["Sc", "2a", 0, 0, 0], ["Mo", "2c", 0.5, 0.5, 0], ["Al", "4j", 0.5, 0, 0.2551]], "relaxed_in": "r²SCAN", "starting_structure": "a calculated one from the Alexandria database"}, "ground_state": {"method": "r²SCAN", "program": "dft", "energy_above_hull_meV_per_atom": 94, "magnetic_order": "none"}, "notes_on_the_results": {"notes": ["By Löwdin's projections, Al's p orbital along the axis of Vzz holds 0.91 electrons, and the two across it 0.72 each on average. These counts move charge from anions to cations, so they compare only between sites with like neighbours, and to about 0.03 electron. In our tests an imbalance of under 0.2 electron followed the gradient poorly.", "At Sc and Mo, a coarser mesh of k-points may change the gradient by up to a quarter, or by 0.04 × 10²¹ V/m² where it is small."]}, "run_times": {"this_property": ["r²SCAN single point with electric field gradients, 2 runs (4 atoms): 14 s (6,000 k-points) and 18 s (16,000 k-points) on 16 vCPUs.", "r²SCAN single point (4 atoms, 3,072 k-points): 18 s on 4 vCPUs (Intel Xeon).", "Together these used 9.7 vCPU-minutes."]}}